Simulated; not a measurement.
{"conductor": "AuAl2 (fluorite)", "space_group": "Fm-3m (225)", "shape": "a free-standing wire along [110]", "atoms_in_the_bare_cut's_repeat": "Al3Au", "nominal_diameter_nm_at_r²SCAN's_lattice": 0.47, "series": ["The wires of AuAl2 (fluorite) along [110]"], "about": "The ballistic conductance counts the channels that are open along the current, with the atoms at rest. It's the most that this perfect periodic structure could pass, with ideal contacts, and isn't a resistivity: a real line conducts far less once it's longer than a mean free path, and roughness can scatter its surface's states most.", "method": "Plane-wave PAW DFT in VASP, in r²SCAN, PBEsol, RPBE and PBEsol+SOC, at 450 eV, with the datasets Al and Au, about 11 Å of vacuum and no dipole correction. The structure is r²SCAN's, and in PBEsol and RPBE it's scaled evenly to that method's own bulk volume, without being relaxed again. PBEsol+SOC adds spin–orbit coupling to PBEsol's converged potential, without further self-consistency. The self-consistent run, which gives the work function, has a Gaussian smearing of 0.06 eV, and k-points that span 60 Å or more. In its fixed potential we took the bands and their slopes at 71 k-points in r²SCAN, on a mesh that is 9 times as fine near the Fermi level. Our own script then continued each level linearly across its cell of that mesh, found the chemical potential at 300 K, and averaged the number of open channels over the electrons' energies. The bulk's values are calculated likewise, along the same direction. The nominal diameter and cross-section are those of a cylinder that holds the conductor's atoms at the bulk's mean volume for an atom. The excess energy is at 0 K, over as much of the bulk crystal as its atoms make, with the rest as Al metal. That is a lower bound, as the conductor may form a richer compound before it can stand beside that element. 1 fΩ m² is 10⁻¹⁵ Ω m², and one quantum is 77.5 µS.", "structure_found_by": "Of the round cuts of about this diameter through the crystal, we took the one that breaks the fewest bonds for its girth and keeps near the formula, by a count of bonds and not by DFT. It keeps r²SCAN's bulk lattice along its axis, in the shortest repeat. PBEsol relaxed all its atoms, both as cut and from a shaken start with no symmetry. The shaken one ended no lower, to within 4 meV, so r²SCAN then relaxed the other. Longer repeats and other packings weren't searched, so it needn't be the lowest form, and a real wire might reconstruct or break up. r²SCAN's relaxation has 0.1 eV of smearing, and k-points that span 80 Å or more. With those it also tried a start with parallel moments and one with mixed signs. No moment of 0.1 μB stayed that lowers the cell by 3 meV, so the final runs start with no spin. r²SCAN was also searched again with its final run's settings, from parallel and mixed moments, and the lowest settled state is taken if it's over 3 meV lower, in that method alone and with no further relaxation.", "tests": "Our sums gave free electrons' exact conductance within 1% in one, two and three dimensions, but they can miscount at a node or a small gap, usually upwards, unless the mesh there is very fine. Several metals' bulk conductances are within about 1% of those that a second code, our DFT code, gave by another method, and CoSi's and CuAl2's within 3%. A finer mesh moved most tested bulks' by at most about 1%. In six wires, of Cu, Ru, Mo, NiAl, CoSi and NbAs, a cutoff of 600 eV, 5 Å more vacuum or denser k-points in the self-consistent run moved r²SCAN's conductance by at most 1.3%, its excess energy by 0.2% and its work function by 0.09 eV (2%). Two other settings matter more. ", "lab_check": "The conductance hasn't been checked against measurements. The work functions missed our check, on 24 clean faces of ten elements, in films of 1.5 nm or more, against Derry, Kern and Worth's recommended values (as arXiv:1902.07811 quotes them). On average r²SCAN's were 0.28 eV (5.9%) off, PBEsol's 0.20 eV (4.2%) and RPBE's 0.41 eV (8.7%), mostly too low, where our mark was 5%. Their changes between faces were 38 to 43% off, against a mark of 35%, though about 89% had the right sign.", "doubts": ["Some of these results are doubtful; see the notes after them."], "results": {"r²SCAN": {"ballistic_conductance_along": {"[110]": {"in_quanta_of_2e2_over_h": 2.99, "per_area_of_the_cross_section_per_fOhm_m2": 1.36, "the_bulk's_per_fOhm_m2": 0.712, "over_the_bulk's": 1.91, "quanta_with_the_chemical_potential_shifted_by_eV": {"-0.2": 3.21, "-0.1": 2.7, "+0.1": 2.96, "+0.2": 2.38}, "conductivity_over_the_bulk's_if_all_states_had_one_lifetime": 1.79}}, "density_of_states_at_the_chemical_potential_per_eV_and_atom_of_the_conductor": 0.426, "the_bulk's_density_of_states": 0.292, "work_function_eV": 4.33, "excess_energy_eV_per_atom": 1.296, "excess_energy_per_nominal_surface_J_m2": 1.34}, "PBEsol": {"lengths_scaled_by": 0.9993, "ballistic_conductance_along": {"[110]": {"in_quanta_of_2e2_over_h": 3.01, "per_area_of_the_cross_section_per_fOhm_m2": 1.37, "the_bulk's_per_fOhm_m2": 0.717, "over_the_bulk's": 1.92, "quanta_with_the_chemical_potential_shifted_by_eV": {"-0.2": 3.51, "-0.1": 3.21, "+0.1": 2.95, "+0.2": 2.33}, "conductivity_over_the_bulk's_if_all_states_had_one_lifetime": 1.74}}, "density_of_states_at_the_chemical_potential_per_eV_and_atom_of_the_conductor": 0.464, "the_bulk's_density_of_states": 0.302, "work_function_eV": 4.28, "excess_energy_eV_per_atom": 1.326, "excess_energy_per_nominal_surface_J_m2": 1.37}, "RPBE": {"lengths_scaled_by": 1.015, "ballistic_conductance_along": {"[110]": {"in_quanta_of_2e2_over_h": 2.96, "per_area_of_the_cross_section_per_fOhm_m2": 1.31, "the_bulk's_per_fOhm_m2": 0.698, "over_the_bulk's": 1.88, "quanta_with_the_chemical_potential_shifted_by_eV": {"-0.2": 3.84, "-0.1": 2.57, "+0.1": 2.72, "+0.2": 2.06}, "conductivity_over_the_bulk's_if_all_states_had_one_lifetime": 1.62}}, "density_of_states_at_the_chemical_potential_per_eV_and_atom_of_the_conductor": 0.492, "the_bulk's_density_of_states": 0.309, "work_function_eV": 4.17, "excess_energy_eV_per_atom": 1.026, "excess_energy_per_nominal_surface_J_m2": 1.03}, "PBEsol+SOC": {"lengths_scaled_by": 0.9993, "ballistic_conductance_along": {"[110]": {"in_quanta_of_2e2_over_h": 2.96, "per_area_of_the_cross_section_per_fOhm_m2": 1.35, "the_bulk's_per_fOhm_m2": 0.666, "over_the_bulk's": 2.03, "quanta_with_the_chemical_potential_shifted_by_eV": {"-0.2": 2.99, "-0.1": 2.67, "+0.1": 2.95, "+0.2": 2.3}, "conductivity_over_the_bulk's_if_all_states_had_one_lifetime": 1.93}}, "density_of_states_at_the_chemical_potential_per_eV_and_atom_of_the_conductor": 0.472, "the_bulk's_density_of_states": 0.302}}, "agreement_on_the_conductance_per_area": {"[110]": {"range_across_methods_as_percent_of_their_mean": 5, "it_is": "above the bulk's in every method"}}, "inside_the_wire": {"about": "In r²SCAN. The shares of the conductance along [110] weigh each state by its projections on the atoms' spheres, which favour d orbitals.", "a_bond_joins_atoms_of_the_ideal_cut_within_A": 3.12, "percent_of_the_bulk's_bonds_lost": 58, "mean_change_in_a_bond's_length_percent": -7.0, "widest_distance_across_between_nuclei_A": 3.9, "percent_of_atoms_that_lost_a_bond": 100, "percent_of_the_conductance_on_those": 100}, "structure_in_r²SCAN": {"repeat_A": [[4.2457, 0.0, 0.0]], "currents'_directions": {"[110]": [1.0, 0.0, 0.0]}, "atoms_A": [["Au", 0.0, 3.01, 6.398], ["Al", 2.122, 4.412, 6.681], ["Al", 2.123, 1.779, 6.237], ["Al", 0.0, 5.699, 6.491]]}, "notes_on_the_results": {"doubts": ["An atom moved by 0.9 Å from the ideal cut, so this has partly rebuilt itself, and may no longer have the named faces or the crystal's packing."]}, "run_times": ["r²SCAN relaxation of a bulk crystal, in VASP, 4 runs (1 to 3 atoms): 12 to 55 s each on 16 vCPUs (AMD EPYC, Intel Xeon).", "r²SCAN bands of a bulk crystal, in VASP (3 atoms): 250 s on 32 vCPUs (AMD EPYC).", "PBEsol relaxation of a bulk crystal, in VASP, 4 runs (1 to 3 atoms): 6 to 22 s each on 16 vCPUs (AMD EPYC, Intel Xeon).", "PBEsol bands of a bulk crystal, in VASP (3 atoms): 193 s on 32 vCPUs (AMD EPYC).", "RPBE relaxation of a bulk crystal, in VASP, 4 runs (1 to 3 atoms): 6 to 20 s each on 16 vCPUs (AMD EPYC, Intel Xeon).", "RPBE bands of a bulk crystal, in VASP (3 atoms): 157 s on 32 vCPUs (AMD EPYC).", "PBEsol bands with spin–orbit coupling of a bulk crystal, in VASP (3 atoms): 761 s on 32 vCPUs (Intel Xeon).", "PBEsol relaxation of a wire, in VASP, 2 runs (4 atoms): 76 to 102 s each on 16 vCPUs (Intel Xeon).", "r²SCAN relaxation of a wire, in VASP (4 atoms): 113 s on 16 vCPUs (Intel Xeon).", "r²SCAN single point of a wire, in VASP, 4 runs (4 atoms): 63 to 127 s each on 16 vCPUs (AMD EPYC, Intel Xeon).", "r²SCAN bands of a wire, in VASP (4 atoms): 180 s on 16 vCPUs (AMD EPYC).", "r²SCAN single point of a bulk crystal, in VASP, 2 runs (1 to 3 atoms): 20 to 100 s each on 16 vCPUs (AMD EPYC, Intel Xeon).", "PBEsol bands of a wire, in VASP (4 atoms): 107 s on 16 vCPUs (Intel Xeon).", "PBEsol single point of a bulk crystal, in VASP, 2 runs (1 to 3 atoms): 5 to 35 s each on 16 vCPUs (AMD EPYC).", "RPBE bands of a wire, in VASP (4 atoms): 104 s on 16 vCPUs (AMD EPYC).", "RPBE single point of a bulk crystal, in VASP, 2 runs (1 to 3 atoms): 37 to 45 s each on 16 vCPUs (AMD EPYC, Intel Xeon).", "PBEsol bands with spin–orbit coupling of a wire, in VASP (4 atoms): 322 s on 16 vCPUs (AMD EPYC)."]}